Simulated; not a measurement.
{"formula": "Cs2NbBr6", "space_group": "Fm-3m", "property": "relaxed structure and formation energy", "method": {"name": "r²SCAN+rVV10", "program": "dft"}, "notes": ["A learned potential took the relaxation's first steps, and DFT finished it. No distortion of lower symmetry was looked for, except any that an order of spins or orbitals brings, so the crystal may be unstable against one.", "The hull is built from a list of measured and predicted phases of these elements, in the same method. Most of those were relaxed by a learned potential and then loosely by DFT, which in a few left the potential's cell as it was.", "In our tests the cohesive energies of 22 transition metals missed by 0.4 eV per atom on average, and a compound carries its elements' errors in proportion.", "The formation energy is relative to bcc Cs, bcc Nb and solid Br₂.", "Our list of phases has no other structure of this formula, so none was compared.", "Without a U, the gap in r²SCAN+rVV10 of a compound with moments on an open d shell can be several times too narrow.", "r²SCAN+rVV10 can choose the wrong magnetic order, or give one to a crystal that really has none."], "caution": "Some of these results are doubtful; see the notes after them.", "values": {"formation_energy_eV_per_atom": -1.593, "energy_above_hull_meV_per_atom": 0, "cohesive_energy_eV_per_atom": 3.51, "band_gap_eV": 0.35, "gap_is_direct": false, "least_direct_gap_eV": 0.49, "density_g_per_cm3": 4.56, "volume_Å3_per_atom": 33.93, "magnetic_order": "ferromagnetic", "kind_of_order_is_decided_in_this_method": true, "net_moment_μB_per_formula_unit": 1.0, "dimensions_of_bonding": 3, "is_polar": false, "nearest_neighbours_Å": {"Nb–Br": 2.58, "Cs–Br": 3.78}, "neighbours": {"Cs": "12 Br at 3.78 Å [CsBr₁₂ cuboctahedron]", "Nb": "6 Br at 2.58 Å [NbBr₆ octahedron]", "Br": "1 Nb at 2.58 Å and 4 Cs at 3.78 Å"}, "lowest_mixture_of_other_formulas": [{"formula": "CsNbBr6", "space_group": "C2/c", "share_of_atoms": 0.444, "formation_energy_eV_per_atom": -1.329, "structure_is_from": "Alexandria"}, {"formula": "Cs3Nb2Br9", "space_group": "P6_3/mmc", "share_of_atoms": 0.389, "formation_energy_eV_per_atom": -1.562, "structure_is_by_analogy": true}, {"formula": "CsBr", "space_group": "Pm-3m", "share_of_atoms": 0.167, "formation_energy_eV_per_atom": -2.06, "structure_is_from": "the Materials Project"}], "energy_above_that_mixture_meV_per_atom": -52}, "structure": {"cell": {"a": 10.69}, "sites": [["Cs", "8c", 0.25, 0.25, 0.25], ["Nb", "4a", 0, 0, 0], ["Br", "24e", 0.2417, 0, 0]], "relaxed_in": "r²SCAN+rVV10", "before_relaxation": {"source": "a calculated one, made by putting other elements into a structure from the Materials Project or the Crystallography Open Database and relaxing it with the learned potential PET-OMat", "space_group": "Fm-3m", "cell": {"a": 11.146}, "sites": [["Cs", "8c", 0.25, 0.25, 0.25], ["Nb", "4a", 0, 0, 0], ["Br", "24e", 0.2338, 0, 0]]}}, "notes_on_the_results": {"notes": ["The relaxed crystal is itself among the listed phases, one from Alexandria.", "A distortion to a lower symmetry strains the crystal by up to 0.6% and shifts atoms by up to 0.01 Å, which is averaged out in the structure that is given.", "The band gap is indirect, from a point near k = (0.93, 0.5, 0.06) to Γ. Both edges of the gap belong to the majority spin. The least direct gap within one spin lies at a point near k = (0.59, 0.28, 0.28). Here k is in the reciprocal axes of the conventional cell."], "on_the_method": {"known_error": "On compounds with a large volume per atom in our tests, it missed measured formation enthalpies by 0.06 eV per atom and volumes by 1.7% on average. Its competing phases and elements may have used any of our builds. Put on one zero, their energies agreed within 0.13 meV per atom in nine of ten, but about one magnetic run in fifty ended in another state."}}, "run_times": {"relaxation_and_ground_state": ["The learned potential PET-MAD, first guess at the structure, which DFT may not use (9 atoms): 10 s on 4 vCPUs (Intel Xeon).", "r²SCAN+rVV10 single point, 4 runs (spin-polarised): from 27 s (9 atoms, 4×4×4 k-mesh, light settings) to 61 s (18 atoms, 25 k-points, light settings) on 4 vCPUs (Intel Xeon), summing to 2.6 min.", "r²SCAN+rVV10 single point (18 atoms, 32 k-points, spin-polarised, light settings): 14 s on 16 vCPUs (AMD EPYC).", "r²SCAN+rVV10 relaxation, 3 runs (spin-polarised, 5 steps): from 9 s (9 atoms, 5×5×5 k-mesh) to 10 s (9 atoms, 4×4×4 k-mesh) on 16 vCPUs (AMD EPYC), summing to 29 s.", "r²SCAN+rVV10 single point, 8 runs: from 8 s (9 atoms, 4×4×4 k-mesh, light settings) to 41 s (18 atoms, 32 k-points, spin-polarised, light settings) on 4 vCPUs (Intel Xeon), summing to 2.3 min.", "r²SCAN+rVV10 single point, 4 runs (spin-polarised): from 7 s to 18 s (both of those: 18 atoms, 64 k-points) on 16 vCPUs, summing to 50 s.", "r²SCAN+rVV10 single point with band energies, 3 runs (9 atoms, 5×5×5 k-mesh, spin-polarised): from 8 s (bands at 61 k-points) to 8 s (bands at 15 k-points) on 16 vCPUs (AMD EPYC), summing to 24 s.", "Together these used 52 vCPU-minutes."]}}